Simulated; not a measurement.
{"formula": "SnTa2O6", "space_group": "C2/c", "property": "point defect", "of": {"defect": "O vacancy", "site": ["O", "8f", 0.073, 0.08, 0.5945]}, "method": {"name": "DD-RSH-CAM supercell at one k-point, with the atoms held where r²SCAN left them after a search in PBEsol, and corrected for its size", "program": "VASP 6.6.1, with our DFT code for the band gap and the permittivities, and pydefect 0.10.1 for the correction", "known_error": "Seven anion vacancies' levels were 0.2 eV from measured ones on average."}, "notes": ["Charges from +2 to 0 were calculated, in a supercell of 72 atoms whose images lie 10.4 Å apart. There, at one mean-value k-point, away from Γ, VASP relaxed nine defect structures with PBEsol, and then, with r²SCAN, the best at each charge that the defect held. A relaxation stops, often at its first step in the second functional, once it is predicted to gain under 4 meV more in the first or 8 meV in the second, and that gain is counted. One that runs out of steps may have up to 50 meV left. The size correction (after Kumagai and Oba) uses a static permittivity of 21 to 123 by axis. Of three sites it is on the one that is lowest at a charge of +2, by 0.26 and 0.76 eV in PBEsol. Its other charges were started only there, and on another site its levels may differ.", "The remaining notes are on the crystal's structure and ground state.", "The gap in r²SCAN is typically 20 to 30% too narrow, by our tests."], "caution": "Some of these results are doubtful; see the notes after them.", "structure": {"cell": {"a": 17.264, "b": 4.87, "c": 5.556, "beta": 91.38}, "sites": [["Sn", "4e", 0, 0.2289, 0.25], ["Ta", "8f", 0.1699, 0.2434, 0.6635], ["O", "8f", 0.073, 0.08, 0.5945], ["O", "8f", 0.1442, 0.4594, 0.928], ["O", "8f", 0.2188, 0.062, 0.3515]], "relaxed_in": "r²SCAN", "starting_structure": "a calculated one from the Materials Project"}, "values": {"host_band_gap_eV": 3.5, "stable_charges": [2, 1, 0], "further_charges_may_be_stable": true, "transition_levels": [{"charges": "+2/+1", "above_valence_band_eV": 2.13, "below_conduction_band_eV": 1.37}, {"charges": "+1/0", "above_valence_band_eV": 2.16, "below_conduction_band_eV": 1.34}]}, "ground_state": {"method": "r²SCAN", "program": "our DFT code", "energy_above_hull_meV_per_atom": 0, "magnetic_order": "none"}, "notes_on_the_results": {"notes": ["VASP then ran DD-RSH-CAM on three of the defect's structures and on the perfect cell, with the atoms held. Those are the states that were stable in r²SCAN or might become so, and the hybrid hasn't tested any other charge. The valence-band top is the perfect cell's highest level, moved by r²SCAN's step from its k-point to the true top, and the gap of 3.5 eV is DD-RSH-CAM's by our DFT code. These values leave out spin–orbit coupling, which narrows the ground state's gap by 0.05 eV. DD-RSH-CAM's share of exact exchange falls from 100% at short range to 18% at long range, which is the inverse of the crystal's electronic permittivity, and is half way between at 0.4 Å. Where a band edge is made of d levels whose shell isn't full, DD-RSH-CAM's gap can be far too wide: by 1 to 3 eV in the monoxides from MnO to NiO (Liu et al., 2020, J. Phys.: Condens. Matter 32, 015502). In our tests it is 0.7 eV too wide in TiO₂, whose shell is empty, and in LiCoO₂, whose cobalt has no moment, it is 6.5 eV where HSE06 gives 4.2.", "As the Fermi level rises through the gap, the defect's charge goes from +2 to +1, then 0. (+2/+1) lies 2.13 eV above the valence-band top and 1.37 eV below the conduction-band bottom. (+1/0) lies 2.16 eV above the valence-band top and 1.34 eV below the conduction-band bottom. No negative state was found to be stable in the gap.", "Counting from the valence-band top, the study from r²SCAN's energies, in HSE06's gap of 3.0 eV, has (+2/+1) at 1.76 eV; (+1/0) at 1.85 eV. That puts (+2/+1) 1.28 eV and (+1/0) 1.19 eV below HSE06's conduction-band bottom.", "At a charge of +2, its nearest Ta (at first 1.88 Å away) moves about 0.4 Å outwards, and its nearest Sn (at first 2.16 Å away) moves about 0.5 Å outwards. At a charge of +1, with one unpaired electron and 65% of the atoms' spin on one Sn and one Ta, its nearest Ta (at first 1.88 Å away) moves about 0.25 Å outwards, and its nearest Sn (at first 2.16 Å away) moves about 0.4 Å inwards. At a charge of 0, its nearest Ta (at first 1.88 Å away) moves about 0.1 Å outwards, and its nearest Sn (at first 2.16 Å away) moves about 0.45 Å inwards.", "At a charge of +1, DD-RSH-CAM leaves a force of 0.8 eV/Å, net of any in the perfect cell, on an atom, so that state might gain up to some tenths of an eV by relaxing.", "No run was made at a negative charge, since the search stops where PBEsol shows no level of the defect's own for more electrons, so such a state isn't ruled out.", "The charge +1 is stable by only 0.02 eV, which is within this method's error, so it may not be stable at all.", "The remaining notes are on the crystal's structure and ground state.", "The crystal's relaxation began in space group Cc with 18 atoms in the primitive cell, and ended within 0.03 Å of the higher symmetry of space group C2/c."]}, "run_times": {"this_property": ["Our DFT code, r²SCAN DFPT permittivity and Born charges with their ground state (18 atoms, 72 k-points, further k-points of its own for the field's response): 17 s on 16 vCPUs (AMD EPYC).", "Our DFT code, RPA@r²SCAN dielectric matrix at one q-point with its ground state (18 atoms, 6 k-points, 974 empty bands, 150 eV screening cutoff): 24 s on 16 vCPUs (AMD EPYC).", "Our DFT code, DD-RSH-CAM single point (18 atoms, 36 k-points): 48 s on 16 vCPUs (AMD EPYC).", "Our DFT code, DD-RSH-CAM's screened stand-in single point with band energies (18 atoms, 36 k-points, bands at 3 k-points): 75 s on 16 vCPUs (AMD EPYC).", "Our DFT code, r²SCAN single point (18 atoms, 36 k-points): 8 s on 4 vCPUs (AMD EPYC).", "Our DFT code, HSE06 single point with band energies (18 atoms, 36 k-points, bands at 3 k-points): 67 s on 16 vCPUs (AMD EPYC).", "Our DFT code, r²SCAN single point with band energies (18 atoms, 100 k-points, bands at 4 k-points): 13 s on 4 vCPUs (AMD EPYC).", "Our DFT code, r²SCAN DFPT Γ-point phonons, permittivity and Born charges with their ground state (18 atoms, 72 k-points, further k-points of its own for the field's response): 49 s on 16 vCPUs (AMD EPYC).", "pydefect, finite-size charge corrections, 10 runs: 2 to 3 s each on 4 vCPUs (AMD EPYC), summing to 29 s.", "Its runs, timed or not, include those on the perfect crystal, and the semilocal search for the defect's structures."]}}